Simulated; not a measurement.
{"formula": "BiTeSe", "space_group": "C2/m", "property": "lattice thermal conductivity", "of": {"temperature_K": 600}, "method": {"name": "the phonons' Boltzmann equation by relaxation times, with three-phonon and isotope scattering, and wave-like tunnelling between branches, on forces from r²SCAN+rVV10", "program": "The DFT code and phono3py 4.13, with our own scripts for the force constants", "known_error": "In our tests near 300 K, some in PBEsol, crystals that were too anharmonic for this method or had imaginary modes came out at 0.3 to 4 times the measured value."}, "notes": ["Te and Se are ordered here on sites with like surroundings, over which a real sample may mix them at random. The conductivity is the ordered model's. Scattering by disorder is left out, so the disordered alloy's may be several times lower, above all where it mixes unlike masses.", "Wavevectors q are in the reciprocal axes of the conventional cell.", "The vibrations are calculated without spin–orbit coupling, which can shift them with such heavy atoms.", "The remaining notes are on the crystal's structure and ground state.", "The ground state's two gaps alone don't show whether spin–orbit coupling has inverted the bands.", "Without spin–orbit coupling, the gap in r²SCAN+rVV10 of a compound of Pb, Bi or Po can be far wider than the real one, as it is in PbTe and Bi₂Te₃.", "With spin–orbit coupling a gap in r²SCAN+rVV10 is usually too narrow, unless the bands are inverted, so it needn't be nearer the real one than the gap without."], "caution": "Some of these results are doubtful; see the notes after them.", "structure": {"cell": {"a": 15.95, "b": 4.333, "c": 5.95, "beta": 106.44}, "sites": [["Bi", "4i", 0.1621, 0, 0.2492], ["Te", "4i", 0.4809, 0, 0.7525], ["Se", "4i", 0.2086, 0, 0.7227]], "relaxed_in": "r²SCAN+rVV10", "starting_structure": "a calculated one from the Alexandria database"}, "values": {"conductivity_W_per_m_K": null}, "ground_state": {"method": "r²SCAN+rVV10", "program": "dft", "energy_above_hull_meV_per_atom": 52, "magnetic_order": "none"}, "notes_on_the_results": {"notes": ["The conductivity isn't settled, since the fitted force constants give imaginary phonons, among them one of 7i cm⁻¹ at q = (1/3, 0, 1/9) (in the Brillouin zone of C2/m), moving the atoms mostly along b, with 53% of its kinetic energy on Bi, 30% on Te and 17% on Se, which may be the fit's error or a real instability.", "With the imaginary modes simply left out, phono3py gives 0.58 W/(m K) at 600 K, as a mean over directions, with principal values from 0.28 to 0.91. That is by relaxation times and tunnelling, and without four-phonon scattering. It may be far off, and counts as no value. In our test in DFT, five real crystals with modes of up to 110i cm⁻¹ came out at 0.3 to 1.9 times their measured conductivities.", "Its harmonic spectrum, by frozen waves, leaves it unsettled whether any mode is imaginary. The lowest came out at 3i cm⁻¹ at q = (0, 0, 1/5)."]}, "run_times": {"this_property": ["Drawing of randomly displaced supercells: 1 s on 4 vCPUs (Intel Xeon).", "r²SCAN+rVV10 single point, 248 runs: from 13 s (18 atoms, 36 k-points) to 50 s (30 atoms, 48 k-points) on 16 vCPUs (AMD EPYC), summing to 1.7 h.", "r²SCAN DFPT permittivity and Born charges with their ground state (6 atoms, 200 k-points, 1,170-point k-mesh for the density and further k-points of its own for the field's response): 8.2 min on 16 vCPUs (AMD EPYC).", "phono3py, harmonic phonons, after a fit of force constants to given forces (6 atoms, 2,210 q-points): 37 s on 16 vCPUs (Intel Xeon).", "phono3py, phonon Boltzmann transport by relaxation times with three-phonon scattering, after a fit of force constants to given forces (6 atoms, 2,210 q-points): 5.2 min on 16 vCPUs (AMD EPYC).", "Together these used 30 vCPU-hours."]}}